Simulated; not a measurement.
{"formula": "Ba3Ag2In9", "space_group": "Immm", "property": "relaxed structure and formation energy", "method": {"name": "r²SCAN", "program": "dft", "known_error": "On alloys and other crystals with few anions or none in our tests, it missed measured formation enthalpies by 0.05 eV per atom and volumes by 1.5% on average. Its competing phases and elements may have used any of our builds. Put on one zero, their energies agreed within 0.13 meV per atom in nine of ten, but about one magnetic run in fifty ended in another state."}, "notes": ["A learned potential took the relaxation's first steps, and DFT finished it. No distortion of lower symmetry was looked for, except any that an order of spins or orbitals brings, so the crystal may be unstable against one.", "The hull is built from a list of measured and predicted phases of these elements, in the same method. Most of those were relaxed by a learned potential and then loosely by DFT, which in a few left the potential's cell as it was.", "In our tests the cohesive energies of 22 transition metals missed by 0.4 eV per atom on average, and a compound carries its elements' errors in proportion.", "The states at the Fermi level are averaged over about 0.1 eV.", "A label such as Ba1 counts that element's sites, in the structure's order.", "The formation energy is relative to bcc Ba, fcc Ag and tetragonal In.", "Our list of phases has no other structure of this formula, so none was compared."], "structure": {"cell": {"a": 5.003, "b": 10.893, "c": 14.534}, "sites": [["Ba", "2a", 0, 0, 0], ["Ba", "4i", 0, 0, 0.3057], ["Ag", "4h", 0, 0.1977, 0.5], ["In", "2d", 0.5, 0, 0.5], ["In", "8l", 0, 0.2805, 0.1394], ["In", "8l", 0, 0.3631, 0.3429]], "relaxed_in": "r²SCAN", "before_relaxation": {"source": "a calculated one from the Alexandria database", "space_group": "Immm", "cell": {"a": 5.045, "b": 10.997, "c": 14.614}, "sites": [["Ba", "2a", 0, 0, 0], ["Ba", "4i", 0, 0, 0.3056], ["Ag", "4h", 0, 0.1961, 0.5], ["In", "2d", 0.5, 0, 0.5], ["In", "8l", 0, 0.2808, 0.14], ["In", "8l", 0, 0.3638, 0.3429]]}}, "values": {"formation_energy_eV_per_atom": -0.459, "energy_above_hull_meV_per_atom": 38, "cohesive_energy_eV_per_atom": 2.85, "band_gap_eV": 0.0, "states_at_fermi_level_per_eV_per_atom": 0.28, "unenhanced_sommerfeld_coefficient_mJ_per_K2_per_mol_of_atoms": 0.65, "density_g_per_cm3": 6.96, "volume_Å3_per_atom": 28.29, "magnetic_order": "none", "dimensions_of_bonding": 3, "is_polar": false, "nearest_neighbours_Å": {"Ag–In": 2.91, "In–In": 2.96, "Ba–Ag": 3.55, "Ba–In": 3.55}, "neighbours": {"Ba1": "12 In (4 at 3.67 and 8 at 3.70 Å), 4 Ag at 4.14 Å and 2 Ba at 4.44 Å", "Ba2": "2 Ag at 3.55 Å, 14 In at 3.55 to 3.99 Å and 1 Ba at 4.44 Å", "Ag": "8 In (2 at 2.91, 4 at 3.23 and 2 at 3.30 Å) and 4 Ba (2 at 3.55 and 2 at 4.14 Å)", "In1": "4 In at 3.13 Å, 4 Ag at 3.30 Å and 4 Ba at 3.77 Å [cuboctahedron]", "In2": "4 In (2 at 2.96, 1 at 3.09 and 1 at 3.13 Å), 2 Ag at 3.23 Å and 4 Ba (2 at 3.55, 1 at 3.67 and 1 at 3.90 Å)", "In3": "1 Ag at 2.91 Å, 4 In (2 at 2.96, 1 at 2.98 and 1 at 3.09 Å) and 5 Ba (2 at 3.63, 2 at 3.70 and 1 at 3.99 Å)"}, "lowest_mixture_of_other_formulas": [{"formula": "BaAgIn3", "space_group": "I4mm", "share_of_atoms": 0.714, "formation_energy_eV_per_atom": -0.47, "structure_is_from": "OQMD"}, {"formula": "BaIn4", "space_group": "I4/mmm", "share_of_atoms": 0.179, "formation_energy_eV_per_atom": -0.513, "structure_is_from": "the Materials Project"}, {"formula": "BaIn2", "space_group": "Imma", "share_of_atoms": 0.107, "formation_energy_eV_per_atom": -0.655, "structure_is_from": "the Materials Project"}], "energy_above_that_mixture_meV_per_atom": 38}, "notes_on_the_results": {"notes": ["No moments survive from a start with parallel spins."]}, "run_times": {"relaxation_and_ground_state": ["The learned potential PET-MAD, first guess at the structure, which DFT may not use (14 atoms): 11 s on 4 vCPUs (Intel Xeon).", "r²SCAN single point, 2 runs (14 atoms): 17 s (96 k-points, light settings) and 25 s (45 k-points, spin-polarised) on 4 vCPUs (AMD EPYC).", "r²SCAN single point, 2 runs (14 atoms): 13 s (288 k-points) and 13 s (96 k-points, spin-polarised, light settings) on 16 vCPUs (AMD EPYC).", "r²SCAN relaxation (14 atoms, 96 k-points, 6 steps): 12 s on 16 vCPUs (AMD EPYC).", "r²SCAN single point with band energies (14 atoms, 135 k-points, bands at 114 k-points): 17 s on 16 vCPUs (AMD EPYC).", "Together these used 18 vCPU-minutes."]}}